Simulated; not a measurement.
{"formula": "BaMn2As2", "space_group": "I4/mmm", "property": "the gap and the moments in a hybrid functional", "method": {"name": "a hybrid functional, starting from the crystal as relaxed in r²SCAN", "program": "dft", "settings": {"hybrid": "PBE0"}, "run_in": "PBE0", "as_run": ["The DFT code calculated the crystal as relaxed in r²SCAN, with no atom moved and in its magnetic order, in PBE0, which has 25% exact exchange at every range, with the rest of exchange and correlation from PBE."], "in_general": "Bands and any moments are made self-consistent in the hybrid from the ground state's magnetic order, with atoms held and without spin–orbit coupling. The less a crystal screens, the more exact exchange it needs. In our tests against 125 nonmagnetic solids' measured gaps, HSE06 was mostly nearer where PBE0 gave under 5 eV, which averaged 0.5 too wide. PBE0 was nearer above. Beyond 6.5 eV both fell short. The DFT code gives the levels and the moments, and our own scripts find the band edges among them."}, "notes": ["The DFT code calculated the crystal as relaxed in r²SCAN, with no atom moved and in its magnetic order, in PBE0, which has 25% exact exchange at every range, with the rest of exchange and correlation from PBE."], "structure": {"cell": {"a": 4.162, "c": 13.491}, "sites": [["Ba", "2a", 0, 0, 0], ["Mn", "4d", 0, 0.5, 0.25], ["As", "4e", 0, 0, 0.3593]], "relaxed_in": "r²SCAN", "starting_structure": "a calculated one from the Materials Project"}, "values": {"band_gap_by_PBE0_in_eV": 1.68}, "notes_on_the_results": {"notes": ["Band gap (PBE0): 1.68 eV, indirect, from Γ to the zone-boundary point k = (0, 0, 1). The least direct gap is 1.98 eV, at a point near k = (0, 0, 0.88). r²SCAN's own gap is 0.59 eV, from Γ to a point near k = (0, 0, 0.65), and its least direct gap is 0.79 eV. Here k is in the reciprocal axes of the conventional cell.", "Moments in PBE0: Mn 4.16 (3.94 before) μB, with a net moment of 0.00 μB per formula unit."]}, "run_times": {"this_calculation": ["PBE0 single point (5 atoms, 75 k-points, spin-polarised): 24 s on 16 vCPUs (Intel Xeon).", "PBE0 single point with band energies, 2 runs (5 atoms, 75 k-points, spin-polarised): 29 s (bands at 4 k-points) and 45 s (bands at 2 k-points) on 16 vCPUs.", "Together these used 26 vCPU-minutes."]}}